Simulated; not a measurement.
{"formula": "CuTi2O5", "space_group": "C2/c", "property": "infrared spectrum", "method": {"name": "r²SCAN, from the harmonic vibrations at Γ and the Born charges, with those charges from Berry phases, and with the electronic permittivity in HSE06", "program": "dft", "known_error": "In our tests of r²SCAN on 200 measured infrared and Raman lines of 41 crystals, half of the frequencies were within 1.6% and nine in ten within 7%, soft ones worst, but no intensity was compared with a measurement; none of those tests was on a magnet."}, "notes": ["In our tests HSE06's electronic permittivity was 5% below the measured one in MnO, and 7 to 25% below PBEsol+U's in four oxides.", "By symmetry, the optical modes are 10Ag + 11Bg, seen in Raman spectra alone; and 12Au + 12Bu, seen in infrared spectra alone.", "Only a few kinds of bond are examined in naming a mode's motion, so it may also stretch others.", "The lines are at their harmonic, transverse frequencies. Stability away from Γ wasn't calculated. Intensities are areas, averaged over directions and for a mole of the formula as it's written. A relative one has the largest as 100, and is null where symmetry forbids the line. Brackets give the direction of the field that is absorbed. Only the main shares of the kinetic energy are given.", "The remaining notes are on the crystal's structure and ground state.", "r²SCAN can choose the wrong magnetic order, or give one to a crystal that really has none."], "caution": "Some of these results are doubtful; see the notes after them.", "structure": {"cell": {"a": 10.353, "b": 4.993, "c": 6.898, "beta": 108.91}, "sites": [["Cu", "4a", 0, 0, 0], ["Ti", "8f", 0.1349, 0.4805, 0.2239], ["O", "4e", 0, 0.1934, 0.25], ["O", "8f", 0.0813, 0.3493, 0.9429], ["O", "8f", 0.206, 0.1915, 0.6669]], "relaxed_in": "r²SCAN", "starting_structure": "a calculated one from the Open Quantum Materials Database"}, "values": {"infrared_active_lines": 24, "strongest_line_cm-1": 428, "its_intensity_km_per_mol": 2133, "total_intensity_km_per_mol": 12695, "highest_polar_longitudinal_frequency_cm-1": 933, "lines": [{"frequency_cm-1": 125, "symmetry": "Bg", "relative_intensity": null, "raman_active": true, "kinetic_energy": "Ti 77%, O 23%"}, {"frequency_cm-1": 137, "symmetry": "Au (∥ b)", "relative_intensity": 0, "raman_active": false, "kinetic_energy": "Cu 96%"}, {"frequency_cm-1": 153, "symmetry": "Bu (⊥ b)", "relative_intensity": 0, "raman_active": false, "kinetic_energy": "Cu 72%, Ti 22%"}, {"frequency_cm-1": 155, "symmetry": "Ag", "relative_intensity": null, "raman_active": true, "kinetic_energy": "Ti 89%"}, {"frequency_cm-1": 164, "symmetry": "Bu (⊥ b)", "relative_intensity": 10, "raman_active": false, "kinetic_energy": "Cu 58%, Ti 33%"}, {"frequency_cm-1": 167, "symmetry": "Ag", "relative_intensity": null, "raman_active": true, "kinetic_energy": "Ti 76%, O 24%"}, {"frequency_cm-1": 197, "symmetry": "Au (∥ b)", "relative_intensity": 0, "raman_active": false, "kinetic_energy": "O 50%, Cu 26%, Ti 24%"}, {"frequency_cm-1": 201, "symmetry": "Bg", "relative_intensity": null, "raman_active": true, "kinetic_energy": "O 67%, Ti 33%"}, {"frequency_cm-1": 203, "symmetry": "Au (∥ b)", "relative_intensity": 9, "raman_active": false, "kinetic_energy": "O 58%, Ti 23%, Cu 19%"}, {"frequency_cm-1": 214, "symmetry": "Bu (⊥ b)", "relative_intensity": 11, "raman_active": false, "kinetic_energy": "Cu 59%, Ti 22%, O 18%"}, {"frequency_cm-1": 216, "symmetry": "Ag", "relative_intensity": null, "raman_active": true, "kinetic_energy": "O 74%, Ti 26%"}, {"frequency_cm-1": 226, "symmetry": "Au (∥ b)", "relative_intensity": 6, "raman_active": false, "kinetic_energy": "Cu 44%, O 35%, Ti 21%"}, {"frequency_cm-1": 235, "symmetry": "Bu (⊥ b)", "relative_intensity": 43, "raman_active": false, "kinetic_energy": "Ti 40%, Cu 31%, O 29%"}, {"frequency_cm-1": 245, "symmetry": "Bu (⊥ b)", "relative_intensity": 50, "raman_active": false, "kinetic_energy": "O 74%, Ti 22%"}, {"frequency_cm-1": 268, "symmetry": "Bg", "relative_intensity": null, "raman_active": true, "kinetic_energy": "O 64%, Ti 36%"}, {"frequency_cm-1": 276, "symmetry": "Au (∥ b)", "relative_intensity": 11, "raman_active": false, "kinetic_energy": "Cu 64%, O 28%"}, {"frequency_cm-1": 282, "symmetry": "Ag", "relative_intensity": null, "raman_active": true, "kinetic_energy": "O 86%"}, {"frequency_cm-1": 300, "symmetry": "Bu (⊥ b)", "relative_intensity": 12, "raman_active": false, "kinetic_energy": "O 78%, Ti 18%"}, {"frequency_cm-1": 307, "symmetry": "Au (∥ b)", "relative_intensity": 3, "raman_active": false, "kinetic_energy": "O 70%, Ti 22%"}, {"frequency_cm-1": 316, "symmetry": "Bg", "relative_intensity": null, "raman_active": true, "kinetic_energy": "O 90%"}, {"frequency_cm-1": 355, "symmetry": "Ag", "relative_intensity": null, "raman_active": true, "kinetic_energy": "O 94%"}, {"frequency_cm-1": 360, "symmetry": "Bg", "relative_intensity": null, "raman_active": true, "kinetic_energy": "O 61%, Ti 39%"}, {"frequency_cm-1": 365, "symmetry": "Au (∥ b)", "relative_intensity": 6, "raman_active": false, "kinetic_energy": "O 54%, Ti 34%"}, {"frequency_cm-1": 392, "symmetry": "Bu (⊥ b)", "relative_intensity": 16, "raman_active": false, "kinetic_energy": "O 88%"}, {"frequency_cm-1": 396, "symmetry": "Bg", "relative_intensity": null, "raman_active": true, "kinetic_energy": "O 78%, Ti 22%"}, {"frequency_cm-1": 417, "symmetry": "Bu (⊥ b)", "relative_intensity": 98, "raman_active": false, "kinetic_energy": "O 86%", "motion": "stretches Ti–O"}, {"frequency_cm-1": 426, "symmetry": "Ag", "relative_intensity": null, "raman_active": true, "kinetic_energy": "O 93%"}, {"frequency_cm-1": 428, "symmetry": "Au (∥ b)", "relative_intensity": 100, "raman_active": false, "kinetic_energy": "O 68%, Ti 32%", "motion": "stretches Ti–O"}, {"frequency_cm-1": 440, "symmetry": "Bu (⊥ b)", "relative_intensity": 65, "raman_active": false, "kinetic_energy": "O 91%", "motion": "stretches Ti–O"}, {"frequency_cm-1": 444, "symmetry": "Bg", "relative_intensity": null, "raman_active": true, "kinetic_energy": "O 86%"}, {"frequency_cm-1": 467, "symmetry": "Au (∥ b)", "relative_intensity": 28, "raman_active": false, "kinetic_energy": "O 55%, Ti 42%", "motion": "stretches Ti–O"}, {"frequency_cm-1": 471, "symmetry": "Ag", "relative_intensity": null, "raman_active": true, "kinetic_energy": "O 61%, Ti 39%", "motion": "stretches Ti–O"}, {"frequency_cm-1": 480, "symmetry": "Bg", "relative_intensity": null, "raman_active": true, "kinetic_energy": "O 85%", "motion": "stretches Ti–O"}, {"frequency_cm-1": 514, "symmetry": "Bu (⊥ b)", "relative_intensity": 10, "raman_active": false, "kinetic_energy": "O 63%, Ti 36%"}, {"frequency_cm-1": 530, "symmetry": "Au (∥ b)", "relative_intensity": 0, "raman_active": false, "kinetic_energy": "O 80%, Ti 20%", "motion": "stretches Ti–O"}, {"frequency_cm-1": 548, "symmetry": "Bg", "relative_intensity": null, "raman_active": true, "kinetic_energy": "O 93%", "motion": "stretches Ti–O"}, {"frequency_cm-1": 555, "symmetry": "Ag", "relative_intensity": null, "raman_active": true, "kinetic_energy": "O 98%", "motion": "stretches Ti–O"}, {"frequency_cm-1": 566, "symmetry": "Ag", "relative_intensity": null, "raman_active": true, "kinetic_energy": "O 94%", "motion": "stretches Ti–O"}, {"frequency_cm-1": 575, "symmetry": "Bg", "relative_intensity": null, "raman_active": true, "kinetic_energy": "O 59%, Ti 41%", "motion": "stretches Ti–O"}, {"frequency_cm-1": 577, "symmetry": "Bu (⊥ b)", "relative_intensity": 3, "raman_active": false, "kinetic_energy": "O 96%"}, {"frequency_cm-1": 610, "symmetry": "Ag", "relative_intensity": null, "raman_active": true, "kinetic_energy": "O 65%, Ti 35%", "motion": "stretches Ti–O"}, {"frequency_cm-1": 611, "symmetry": "Au (∥ b)", "relative_intensity": 53, "raman_active": false, "kinetic_energy": "O 70%, Ti 30%", "motion": "stretches Ti–O"}, {"frequency_cm-1": 701, "symmetry": "Au (∥ b)", "relative_intensity": 0, "raman_active": false, "kinetic_energy": "O 97%", "motion": "stretches Ti–O"}, {"frequency_cm-1": 782, "symmetry": "Bu (⊥ b)", "relative_intensity": 61, "raman_active": false, "kinetic_energy": "O 95%", "motion": "stretches Ti–O"}, {"frequency_cm-1": 796, "symmetry": "Bg", "relative_intensity": null, "raman_active": true, "kinetic_energy": "O 95%", "motion": "stretches Ti–O"}]}, "ground_state": {"method": "r²SCAN", "program": "dft", "energy_above_hull_meV_per_atom": 62, "magnetic_order": "antiferromagnetic"}, "notes_on_the_results": {"notes": ["The second strongest line, at 417 cm⁻¹, is 98% as strong as the strongest, so a small error could make them change places.", "The Born charges, as means over directions and each element's atoms, are 2.12 for Cu, 5.65 for Ti and −2.69 for O. A line's dipole needn't follow from the mean Born charges, since their principal values run from 1.72 to 2.76 for Cu and from −5.52 to −1.10 for O.", "The remaining notes are on the crystal's structure and ground state.", "Without a U, the gap in r²SCAN of a compound with moments on an open d shell can be several times too narrow."]}, "run_times": {"this_property": ["r²SCAN finite-difference Γ-point phonons with their ground state (16 atoms, 162 k-points, spin-polarised): 7.6 min on 16 vCPUs (AMD EPYC).", "r²SCAN single point with Berry-phase polarisation, 25 runs (16 atoms, 384 k-points, spin-polarised): 20 to 62 s each on 16 vCPUs, summing to 20 min.", "HSE06 single point (16 atoms, 60 k-points, spin-polarised): 58 s on 16 vCPUs (AMD EPYC).", "HSE06 DFPT permittivity and Born charges with their ground state (16 atoms, 60 k-points, further k-points of its own for the field's response, spin-polarised): 5.6 min on 32 vCPUs (AMD EPYC).", "Together these used 11 vCPU-hours."]}}